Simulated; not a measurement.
{"formula": "BaZnGa2Sn", "space_group": "Imm2", "property": "Mössbauer parameters", "of": {"nucleus": "119Sn"}, "method": {"name": "r²SCAN", "program": "dft", "known_error": "In our tests its isomer shifts missed 27 measured ones by 0.12 mm/s on average, and its splittings were typically a quarter off, and too large for tin(II)."}, "notes": ["The parameters are for atoms at rest. Velocities are for the γ ray of 23.87 keV. The splitting has the sign of eQVzz, for the excited level's tabulated quadrupole moment Q of −132 mb (Stone, IAEA, INDC(NDS)-0833, 2021).", "The isomer shift is against CaSnO₃ or SnO₂, from the density at the nucleus by a straight line that is fitted to the measured shifts of 27 sites. How well it ranks similar crystals hasn't been tested.", "Spin–orbit coupling is left out, which can move the gradients at and beside Sn. In our tests it moved some heavy elements' by next to nothing, and Bi's in Bi₂Se₃ by over half."], "structure": {"cell": {"a": 4.655, "b": 4.647, "c": 11.119}, "sites": [["Ba", "2a", 0, 0, 0], ["Zn", "2a", 0, 0, 0.3821], ["Ga", "2a", 0, 0, 0.6111], ["Ga", "2b", 0, 0.5, 0.2515], ["Sn", "2b", 0, 0.5, 0.7513]], "relaxed_in": "r²SCAN", "starting_structure": "a calculated one from the Alexandria database"}, "values": {"sites": {"Sn": {"isomer_shift_mm_per_s": 2.12, "quadrupole_splitting_mm_per_s": 1.27, "Vzz_1e21_V_per_m2": -15.0, "asymmetry": 0.35, "Vzz_axis": "along c"}}}, "ground_state": {"method": "r²SCAN", "program": "dft", "energy_above_hull_meV_per_atom": 37, "magnetic_order": "none"}, "notes_on_the_results": {"notes": ["By Löwdin's projections, Sn's valence shell holds 1.38 s and 2.78 p electrons, of which the p orbital along the axis of Vzz holds 1.05 electrons, and the two across it 0.86 each on average. These counts move charge from anions to cations, so they compare only between sites with like neighbours, and to about 0.03 electron. In our tests an imbalance of under 0.2 electron followed the gradient poorly. In a few test crystals an s electron was worth about +3.6 mm/s of shift, and a p electron −0.4."]}, "run_times": {"this_property": ["r²SCAN single point with electric field gradients (5 atoms, 3,600 k-points): 27 s on 16 vCPUs (AMD EPYC).", "r²SCAN single point with electric field gradients (5 atoms, 1,600 k-points): 46 s on 4 vCPUs (AMD EPYC).", "r²SCAN single point (5 atoms, 864 k-points): 41 s on 4 vCPUs (AMD EPYC).", "Together these used 13 vCPU-minutes."]}}